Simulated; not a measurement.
{"formula": "Ce5Ge3C", "space_group": "Pm", "property": "phonon-limited electrical resistivity", "method": {"name": "An attempt at harmonic phonons and their coupling to each spin's electrons by linear response in PBEsol, without spin–orbit coupling", "program": "dft", "known_error": "It leaves out magnons and disorder of the spins, and in our tests it gave 0.24 to 0.79 times the measured resistivities of seven magnets that are ordered at 300 K, and Fe's current a polarisation of 21%, against 77% measured in a film (arXiv:2412.20531), but no crystal in those tests has f electrons among its bands."}, "notes": ["It's in PBEsol since we don't run r²SCAN's linear response on magnets.", "The remaining notes are on the crystal's structure and ground state.", "r²SCAN leaves the 4f electron of trivalent Ce at the Fermi level, which can make an insulator a metal. A partly filled 4f shell has several states in r²SCAN, and a calculation can end in one that is up to 0.1 eV per atom above the lowest.", "r²SCAN can give a metal moments that are too large, or that the real one lacks, and can choose the wrong order."], "structure": {"cell": {"a": 8.845, "b": 6.38, "c": 8.847, "beta": 119.94}, "sites": [["Ce", "1a", 0, 0, 0], ["Ce", "1a", 0.2188, 0, 0.4492], ["Ce", "1a", 0.4495, 0, 0.2256], ["Ce", "1b", 0.2213, 0.5, 0.9964], ["Ce", "1b", 0.4443, 0.5, 0.4488], ["Ce", "1b", 0.9925, 0.5, 0.2191], ["Ce", "2c", 0.5536, 0.2763, 0.8883], ["Ce", "2c", 0.8861, 0.2247, 0.5554], ["Ge", "1a", 0.2302, 0, 0.8313], ["Ge", "1a", 0.6121, 0, 0.6267], ["Ge", "1a", 0.8174, 0, 0.2082], ["Ge", "1b", 0.2072, 0.5, 0.6121], ["Ge", "1b", 0.622, 0.5, 0.2331], ["Ge", "1b", 0.8281, 0.5, 0.8182], ["C", "2c", 0.215, 0.2483, 0.2171]], "relaxed_in": "r²SCAN", "starting_structure": "a calculated one from the Materials Project"}, "values": {"resistivity_300K_microohm_cm": null}, "ground_state": {"method": "r²SCAN", "program": "dft", "energy_above_hull_meV_per_atom": 38, "magnetic_order": "ferromagnetic"}, "notes_on_the_results": {"notes": ["No value is given. PBEsol loses its moments, so the response would be of another state than the ground state's. Either state may be the real one. PBEsol treats the f electrons of Ce as ordinary band electrons, which is wrong where they are nearly localised.", "The remaining notes are on the crystal's structure and ground state.", "The crystal's relaxation began in space group P6_3/mcm with 18 atoms in the primitive cell, and didn't keep that symmetry."]}, "run_times": {"this_property": ["PBEsol single point (18 atoms, 24 k-points, spin-polarised): 43 s on 4 vCPUs (AMD EPYC).", "PBEsol single point (18 atoms, 252 k-points, spin-polarised): 1.9 min on 16 vCPUs (AMD EPYC).", "PBEsol relaxation, 3 runs (18 atoms): from 26 s (252 k-points, 2 steps) to 1.9 min (90 k-points, spin-polarised, 7 steps) on 16 vCPUs (AMD EPYC), summing to 2.9 min.", "Together these used 81 vCPU-minutes."]}}